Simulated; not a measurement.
{"formula": "MgNi7", "space_group": "Fm-3m", "property": "relaxed structure and formation energy", "method": {"name": "r²SCAN", "program": "dft", "known_error": "On magnetic metals in our tests, it missed measured formation enthalpies by 0.08 eV per atom and volumes by 2% on average. Its competing phases and elements may have used any of our builds. Put on one zero, their energies agreed within 0.13 meV per atom in nine of ten, but about one magnetic run in fifty ended in another state."}, "notes": ["A learned potential took the relaxation's first steps, and DFT finished it. No distortion of lower symmetry was looked for, except any that an order of spins or orbitals brings, so the crystal may be unstable against one.", "The hull is built from a list of measured and predicted phases of these elements, in the same method. Most of those were relaxed by a learned potential and then loosely by DFT, which in a few left the potential's cell as it was.", "In our tests the cohesive energies of 22 transition metals missed by 0.4 eV per atom on average, and a compound carries its elements' errors in proportion.", "The states at the Fermi level are averaged over about 0.1 eV.", "A label such as Ni1 counts that element's sites, in the structure's order.", "The formation energy is relative to hcp Mg and ferromagnetic fcc Ni.", "Our list of phases has no other structure of this formula, so none was compared.", "r²SCAN can give a metal moments that are too large, or that the real one lacks, and can choose the wrong order."], "values": {"formation_energy_eV_per_atom": 0.003, "energy_above_hull_meV_per_atom": 65, "cohesive_energy_eV_per_atom": 4.28, "band_gap_eV": 0.0, "states_at_fermi_level_per_eV_per_atom": 0.96, "unenhanced_sommerfeld_coefficient_mJ_per_K2_per_mol_of_atoms": 2.26, "density_g_per_cm3": 8.18, "volume_Å3_per_atom": 11.04, "magnetic_order": "ferromagnetic", "kind_of_order_is_decided_in_this_method": true, "net_moment_μB_per_formula_unit": 4.12, "dimensions_of_bonding": 3, "is_polar": false, "nearest_neighbours_Å": {"Mg–Ni": 2.5, "Ni–Ni": 2.5}, "neighbours": {"Mg": "12 Ni at 2.50 Å [cuboctahedron]", "Ni1": "12 Ni at 2.50 Å [cuboctahedron]", "Ni2": "10 Ni at 2.50 Å and 2 Mg at 2.50 Å [cuboctahedron]"}, "lowest_mixture_of_other_formulas": [{"formula": "Ni", "share_of_atoms": 0.625}, {"formula": "MgNi2", "space_group": "P6_3/mmc", "share_of_atoms": 0.375, "formation_energy_eV_per_atom": -0.167, "structure_is_from": "the Materials Project"}], "energy_above_that_mixture_meV_per_atom": 65}, "structure": {"cell": {"a": 7.069}, "sites": [["Mg", "4a", 0, 0, 0], ["Ni", "4b", 0.5, 0.5, 0.5], ["Ni", "24d", 0, 0.25, 0.25]], "relaxed_in": "r²SCAN", "before_relaxation": {"source": "a calculated one from the Alexandria database", "space_group": "Fm-3m", "cell": {"a": 7.15}, "sites": [["Mg", "4a", 0, 0, 0], ["Ni", "4b", 0.5, 0.5, 0.5], ["Ni", "24d", 0, 0.25, 0.25]]}}, "notes_on_the_results": {"notes": ["The relaxed crystal is itself among the listed phases, one built by analogy with a form of MgPt₇."]}, "run_times": {"relaxation_and_ground_state": ["The learned potential PET-OMat, first guess at the structure, which DFT may not use (8 atoms): 7 s on 4 vCPUs (Intel Xeon).", "r²SCAN single point, 10 runs: from 7 s (8 atoms, 5×5×5 k-mesh, spin-polarised) to 41 s (16 atoms, 256 k-points, spin-polarised, light settings) on 4 vCPUs (Intel Xeon), summing to 2.9 min.", "r²SCAN single point, 4 runs (16 atoms, spin-polarised): from 9 s to 24 s (both of those: 256 k-points, light settings) on 16 vCPUs (AMD EPYC), summing to 70 s.", "r²SCAN relaxation (8 atoms, 432 k-points, spin-polarised, 5 steps): 14 s on 4 vCPUs (Intel Xeon).", "r²SCAN relaxation (16 atoms, 256 k-points, spin-polarised, 5 steps): 22 s on 16 vCPUs (AMD EPYC).", "r²SCAN single point with band energies (8 atoms, 1,024 k-points, bands at 96 k-points, spin-polarised): 28 s on 4 vCPUs (Intel Xeon).", "Together these used 40 vCPU-minutes."]}}